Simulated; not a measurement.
{"material": "amorphous Zn₅₅In₃₇Sn₈ oxide", "nominal_atomic_percent": {"In": 16.34, "O": 55.85, "Sn": 3.53, "Zn": 24.28}, "how_its_cells_were_made": "The learned potential PET-MAD-S 1.6 cooled 6 melts of about 98 atoms (starting temperature 2700 to 3200 K) at 63 to 180 K/ps, with its pressure corrected to DFT's, to 45% of their starting temperature, and then to 300 K in a few ps. VASP, in r²SCAN+rVV10 without spin, then relaxed each glass's atoms and volume at 0 K. Springs kept the hot anions from pairing. So fast a quench leaves more disorder than a real glass has, and the composition may really crystallise or unmix.", "cell": "Number 3 of 6. One cell's values scatter about the glass's.", "atoms_in_the_cell": {"In": 16, "O": 56, "Sn": 4, "Zn": 24}, "structure": {"method": "A learned potential's quench, last relaxed in r²SCAN+rVV10 by our DFT code.", "cubic_cell_side_angstrom": 10.885, "positions_angstrom": {"In": [[9.05, 1.8, 3.41], [7.61, 9.15, 9.01], [9.29, 5.91, 8.0], [7.16, 1.06, 6.36], [5.07, 10.04, 0.05], [7.18, 5.04, 2.74], [10.1, 7.44, 0.28], [9.51, 10.03, 6.3], [3.71, 3.91, 3.39], [4.81, 6.98, 1.91], [3.74, 0.67, 5.73], [4.92, 2.1, 9.06], [3.2, 1.32, 1.49], [0.33, 1.31, 0.16], [5.98, 3.73, 5.66], [1.7, 6.59, 2.85]], "O": [[3.6, 7.58, 3.58], [3.89, 8.64, 0.99], [2.4, 5.15, 4.63], [10.65, 6.93, 9.17], [9.21, 1.18, 6.84], [4.06, 0.92, 10.53], [9.28, 5.47, 0.41], [3.28, 5.38, 1.81], [7.11, 10.35, 10.8], [4.0, 3.9, 10.0], [5.87, 7.41, 5.69], [1.89, 4.4, 7.97], [1.25, 2.26, 5.73], [8.0, 7.82, 10.62], [4.77, 5.03, 6.72], [6.42, 2.56, 7.54], [5.45, 5.03, 3.93], [8.31, 3.46, 2.12], [2.15, 8.91, 9.24], [3.7, 1.66, 7.5], [10.58, 2.13, 1.98], [6.1, 5.53, 1.01], [2.22, 2.42, 2.98], [0.39, 8.96, 6.52], [5.32, 9.33, 8.97], [10.52, 5.88, 6.21], [0.81, 8.13, 3.94], [9.65, 9.82, 8.59], [9.28, 1.71, 10.33], [7.52, 0.73, 2.36], [8.5, 6.24, 3.67], [6.63, 2.57, 10.27], [7.3, 5.17, 8.91], [9.64, 9.11, 1.5], [6.46, 8.13, 2.55], [9.9, 3.34, 4.66], [4.73, 6.72, 8.67], [5.74, 0.05, 4.99], [7.34, 10.03, 7.03], [1.65, 10.84, 0.98], [4.65, 0.01, 2.32], [0.85, 3.72, 0.1], [1.19, 7.37, 0.95], [3.88, 9.58, 6.53], [7.57, 5.02, 6.23], [2.74, 7.23, 6.61], [0.75, 1.71, 8.95], [4.97, 2.71, 2.01], [7.9, 7.48, 7.68], [8.92, 8.74, 4.77], [0.34, 4.99, 2.82], [4.56, 2.38, 4.68], [2.54, 10.52, 4.36], [10.26, 0.23, 4.23], [9.65, 3.79, 8.08], [7.25, 2.29, 4.6]], "Sn": [[10.17, 4.05, 1.46], [6.34, 6.25, 7.38], [5.86, 1.3, 3.33], [3.7, 8.38, 8.15]], "Zn": [[3.69, 5.04, 8.39], [4.1, 6.48, 5.23], [7.86, 3.27, 8.87], [1.15, 1.01, 4.1], [10.25, 9.39, 3.25], [5.81, 9.27, 6.07], [7.7, 1.27, 0.46], [0.39, 8.61, 8.42], [7.35, 7.72, 4.25], [9.11, 5.04, 5.01], [10.29, 2.74, 6.45], [5.52, 3.77, 0.44], [2.56, 4.52, 0.28], [3.69, 9.43, 3.1], [0.38, 3.77, 9.12], [10.39, 7.52, 5.26], [7.72, 9.04, 1.37], [1.59, 5.63, 6.47], [2.05, 8.83, 5.45], [1.96, 2.39, 7.55], [2.03, 8.98, 0.32], [9.84, 0.85, 8.69], [0.94, 3.73, 4.24], [7.46, 6.01, 10.6]]}}, "density": {"method": "The volume that VASP's r²SCAN+rVV10 gave after the learned potential's quench.", "known_error": "It was 4% from the measured density (root mean square) in 45 oxide glasses and dense films.", "g_per_cm3": 6.15}, "thermal_conductivity": {"method": "Calculated by the harmonic theory of Allen and Feldman, in r²SCAN+rVV10 without spin, by our plane-wave PAW DFT code. That relaxed the cell's atoms again at its volume, to 0.003 eV/Å, and found its force constants by perturbation theory, at 500 eV and Γ. They were interpolated to 4×4×4 wavevectors, with the long-ranged forces of the Born charges. A mode's diffusivity sums its couplings to the others by the heat flux, and we gave that sum's delta function a Gaussian's standard deviation of 0.96 meV, which is four spacings of the lower half of the modes. The modes have Bose–Einstein statistics, and the structure is frozen at every temperature. Anharmonicity, the long free paths of sound waves, any electrons' heat and a film's interfaces are left out.", "known_error": "It usually reads low, and it failed its check on films. For about 55 bulk oxide glasses at room temperature, it gave a median 0.8 of the measured value, and 0.65 to 1.1 for eight in ten. About a quarter of those were measured as diffusivities, which we multiplied by our own heat capacities. For 19 oxide and nitride films the median was 0.8 too, but that range was 0.5 to 1.6, and it predicted the changes between one laboratory's films no better than assuming none. In–Zn and In–Ga–Zn oxides read 0.45 to 0.75, and no oxide of Hf or Zr could be checked. Other temperatures are nearly unchecked, and the cold values can be much lower still, as Si₃N₄'s was at 100 K.", "at_300_k_w_per_m_k": 0.728, "along_x_y_and_z_at_300_k_w_per_m_k": [0.759, 0.714, 0.712], "by_temperature_w_per_m_k": {"100 K": 0.429, "150 K": 0.551, "200 K": 0.634, "250 K": 0.69, "300 K": 0.728, "400 K": 0.775, "500 K": 0.799, "600 K": 0.814}}, "dielectric_response": {"method": "Perturbation theory in r²SCAN+rVV10 by our DFT code, on a shifted 2×2×2 mesh, with the ions' part from the harmonic modes at Γ. One soft mode can dominate that part in a cell.", "known_error": "These weren't themselves checked against measurements. In 356 oxide cells both constants were a median 2% above those of a method in VASP, whose static constant erred by about 25% against measured oxides. That one was 1.6 to 1.8 times too high for five of nine films with much La or Zr, and only 0.4 to 0.6 of the four highest measured constants, those of Nb₂O₅, SrTa₂O₆, LaLuO₃ and a bismuth borate.", "electronic_dielectric_constant": 4.43, "static_dielectric_constant": 13.3, "mean_born_charges_e": {"In": 3.15, "O": -2.09, "Sn": 3.82, "Zn": 2.15}}, "notes_on_the_results": {"remarks": ["1 of the 6 melts showed Bragg peaks at first, and ended amorphous only when cooled again, faster."]}, "run_times": ["r²SCAN+rVV10 relaxation, perturbation theory with a field and Allen–Feldman sums in our DFT code (100 atoms): 672 s on 16 vCPUs (AMD EPYC)."]}